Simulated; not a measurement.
{"formula": "SrAgZn", "space_group": "Pnma", "property": "relaxed structure and formation energy", "method": {"name": "r²SCAN", "program": "dft", "known_error": "On alloys and other crystals with few anions or none in our tests, it missed measured formation enthalpies by 0.05 eV per atom and volumes by 1.5% on average. Its competing phases and elements may have used any of our builds. Put on one zero, their energies agreed within 0.13 meV per atom in nine of ten, but about one magnetic run in fifty ended in another state."}, "notes": ["A learned potential took the relaxation's first steps, and DFT finished it. No distortion of lower symmetry was looked for, except any that an order of spins or orbitals brings, so the crystal may be unstable against one.", "The hull is built from a list of measured and predicted phases of these elements, in the same method. Most of those were relaxed by a learned potential and then loosely by DFT, which in a few left the potential's cell as it was.", "In our tests the cohesive energies of 22 transition metals missed by 0.4 eV per atom on average, and a compound carries its elements' errors in proportion.", "The states at the Fermi level are averaged over about 0.1 eV.", "The formation energy is relative to fcc Sr (ferromagnetic in r²SCAN, unlike the real metal; the moments lower that metal by about 8 meV per Sr atom), fcc Ag and hcp Zn."], "caution": "Some of these results are doubtful; see the notes after them.", "structure": {"cell": {"a": 7.786, "b": 4.766, "c": 7.919}, "sites": [["Sr", "4c", 0.0029, 0.25, 0.2015], ["Ag", "4c", 0.3097, 0.25, 0.9128], ["Zn", "4c", 0.1844, 0.25, 0.5829]], "relaxed_in": "r²SCAN", "before_relaxation": {"source": "a calculated one from the Open Quantum Materials Database", "space_group": "Pnma", "cell": {"a": 7.838, "b": 4.789, "c": 8.069}, "sites": [["Sr", "4c", 0.002, 0.25, 0.2041], ["Ag", "4c", 0.3048, 0.25, 0.9126], ["Zn", "4c", 0.1889, 0.25, 0.5831]]}}, "values": {"formation_energy_eV_per_atom": -0.263, "energy_above_hull_meV_per_atom": 14, "cohesive_energy_eV_per_atom": 2.31, "band_gap_eV": 0.0, "states_at_fermi_level_per_eV_per_atom": 0.56, "unenhanced_sommerfeld_coefficient_mJ_per_K2_per_mol_of_atoms": 1.33, "density_g_per_cm3": 5.9, "volume_Å3_per_atom": 24.49, "magnetic_order": "none", "dimensions_of_bonding": 3, "is_polar": false, "nearest_neighbours_Å": {"Ag–Zn": 2.74, "Sr–Ag": 3.26}, "neighbours": {"Sr": "6 Ag at 3.26 to 3.52 Å, 6 Zn at 3.27 to 3.53 Å and 4 Sr (2 at 3.97 and 2 at 3.98 Å)", "Ag": "4 Zn (2 at 2.74, 1 at 2.79 and 1 at 2.92 Å) and 6 Sr at 3.26 to 3.52 Å", "Zn": "4 Ag (2 at 2.74, 1 at 2.79 and 1 at 2.92 Å) and 6 Sr at 3.27 to 3.53 Å"}, "shortest_distances_of_other_pairs_Å": {"Zn–Zn": 3.96}, "lowest_mixture_of_other_formulas": [{"formula": "SrAg", "space_group": "Pnma", "share_of_atoms": 0.4, "formation_energy_eV_per_atom": -0.289, "structure_is_from": "the Materials Project"}, {"formula": "SrZn5", "space_group": "Pnma", "share_of_atoms": 0.4, "formation_energy_eV_per_atom": -0.26, "structure_is_from": "the Materials Project"}, {"formula": "SrAg2", "space_group": "Imma", "share_of_atoms": 0.2, "formation_energy_eV_per_atom": -0.287, "structure_is_from": "the Materials Project"}], "energy_above_that_mixture_meV_per_atom": 14}, "notes_on_the_results": {"notes": ["Another structure of this formula, one built by analogy with a form of CaAgZn, in space group C2/m, lies 3 meV per atom above the crystal, which counts as a tie, and has nearly the same volume.", "No lower state came from starting with parallel spins."]}, "run_times": {"relaxation_and_ground_state": ["The learned potential PET-MAD, first guess at the structure, which DFT may not use (12 atoms): 8 s on 4 vCPUs (AMD EPYC).", "r²SCAN single point, 4 runs (12 atoms): from 20 s (128 k-points, light settings) to 38 s (128 k-points, spin-polarised, light settings) on 4 vCPUs (Intel Xeon), summing to 2.0 min.", "r²SCAN single point (12 atoms, 300 k-points): 12 s on 16 vCPUs (AMD EPYC).", "r²SCAN relaxation (12 atoms, 128 k-points, 5 steps): 13 s on 16 vCPUs (AMD EPYC).", "r²SCAN single point with band energies (12 atoms, 160 k-points, bands at 170 k-points): 17 s on 16 vCPUs (AMD EPYC).", "Together these used 20 vCPU-minutes."]}}